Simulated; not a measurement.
{"formula": "NiRh2Zn", "space_group": "I-4m2", "property": "orbital make-up of the electronic states", "method": {"name": "r²SCAN, with Löwdin's projections of the states", "program": "our DFT code", "known_error": "In our tests on 61 crystals, our DFT code and VASP agreed within 0.05 eV on a centre and 1 point on a share nine times in ten, but another choice of orbitals often changes a share by 10 to 60% of itself, and typically moves a centre by 0.1 eV, or by 0.3 for an early metal's d and 0.7 for a metal's p."}, "notes": ["Our DFT code projects the states on free atoms' orbitals, made orthogonal by Löwdin's method, and our own script averages over energy, so counts and shares are approximate.", "A shell's centre is the mean energy of the middle 80% of its filled states, over all its element's atoms, and its marks are the means around their 10% and 90% points. Its count includes its share of the bonds, so a formally empty shell has one too.", "In our tests against measurement (in arXiv:1505.05245 and arXiv:2007.11150), r²SCAN put the d states of Zn and Cd 1.6 to 3.2 eV too high.", "Energies are from the Fermi level, and states are counted down to −12 eV, or −17 for Zn 3d. A shell may have gaps between its marks, so its centre is a mean and needn't be a level. Weight in a distant band can pull a mark far out, and the centre too.", "Densities of states are of both spins, and are converged to about 5%, except beside narrow peaks and in dips. Those at the Fermi level are averaged over about 0.1 eV, so beside a steep edge they take in its tail.", "The rest of the states lies in shells that aren't named, such as most elements' outer s, or in no orbital, as between the atoms. Most metals' empty p shells aren't projected on, so their neighbours' counts and shares take in part of that weight."], "structure": {"cell": {"a": 3.686, "c": 7.526}, "sites": [["Ni", "2a", 0, 0, 0], ["Rh", "2b", 0, 0, 0.5], ["Rh", "2c", 0, 0.5, 0.25], ["Zn", "2d", 0, 0.5, 0.75]], "relaxed_in": "r²SCAN", "starting_structure": "a calculated one from the Alexandria database"}, "values": {"filled_shells": {"Ni 3d": {"electrons_per_atom": 8.8, "centre_eV": -1.86, "lower_mark_eV": -3.8, "upper_mark_eV": -0.7}, "Rh 4d": {"electrons_per_atom": 8.4, "centre_eV": -2.92, "lower_mark_eV": -5.2, "upper_mark_eV": -0.7}, "Zn 3d": {"electrons_per_atom": 10.0, "centre_eV": -7.32, "lower_mark_eV": -7.5, "upper_mark_eV": -6.4}}, "states_at_the_fermi_level_per_eV_per_atom": 0.87, "mean_states_per_eV_per_atom_in_ranges_from_the_fermi_level": {"−1.5 to 0 eV": 1.46, "−0.3 to 0 eV": 0.63, "0 to 0.3 eV": 1.53, "0 to 1.5 eV": 0.64}, "shares_at_the_fermi_level_percent": {"Rh 4d": 64, "Ni 3d": 27, "the rest": 8}, "states_at_the_fermi_level_per_eV_per_atom_of_its_element": {"Ni 3d": 0.95, "Rh 4d": 1.11, "Zn 3d": 0.015}}, "ground_state": {"method": "r²SCAN", "program": "our DFT code", "energy_above_hull_meV_per_atom": 66, "magnetic_order": "none"}, "notes_on_the_results": {"notes": ["Within 1.5 eV of the Fermi level the density of states, per eV and atom and averaged over about 0.1 eV, is highest (2.14) at −1.20 eV. Within 1.5 eV of the Fermi level it is lowest (0.27) at the upper end of that range.", "The remaining notes are on the crystal's structure and ground state.", "Another structure of this formula, one built by analogy with a form of FeRh₂Zn, in space group Fm-3m, lies 36 meV per atom below the crystal."]}, "run_times": {"this_property": ["Our DFT code, r²SCAN single point with density of states (4 atoms, 11×11×11 k-mesh, 20×20×20 k-mesh for the density of states): 45 s on 4 vCPUs (AMD EPYC)."]}}